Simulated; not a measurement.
{"formula": "La2Co3Sn5", "space_group": "Ibam", "property": "orbital make-up of the electronic states", "method": {"name": "r²SCAN, with Löwdin's projections of the states", "program": "our DFT code", "known_error": "In our tests on 61 crystals, our DFT code and VASP agreed within 0.05 eV on a centre and 1 point on a share nine times in ten, but another choice of orbitals often changes a share by 10 to 60% of itself, and typically moves a centre by 0.1 eV, or by 0.3 for an early metal's d and 0.7 for a metal's p."}, "notes": ["Our DFT code projects the states on free atoms' orbitals, made orthogonal by Löwdin's method, and our own script averages over energy, so counts and shares are approximate.", "A shell's centre is the mean energy of the middle 80% of its filled states, over all its element's atoms, and its marks are the means around their 10% and 90% points. Its count includes its share of the bonds, so a formally empty shell has one too.", "Energies are from the Fermi level, and states are counted down to −12 eV, or −17 for La 5d, Sn 5s and Sn 5p. A shell may have gaps between its marks, so its centre is a mean and needn't be a level. Weight in a distant band can pull a mark far out, and the centre too.", "Densities of states are of both spins, and are converged to about 5%, except beside narrow peaks and in dips. Those at the Fermi level are averaged over about 0.1 eV, so beside a steep edge they take in its tail.", "The rest of the states lies in shells that aren't named, such as most elements' outer s, or in no orbital, as between the atoms. Most metals' empty p shells aren't projected on, so their neighbours' counts and shares take in part of that weight.", "The d shell of La is wide enough to take in part of the neighbours' states, so its weight in the filled states and at the Fermi level can be too high.", "The f shell of La is empty in the free atom, so its count is mixed in from other states, and its weight in the filled states and at the Fermi level depends much on the projection.", "These states are calculated without spin–orbit coupling, which would split Sn 5p.", "The remaining notes are on the crystal's structure and ground state.", "r²SCAN puts the magnetic metals Cr, Fe and Co too low in energy beside many of their compounds, so one that has been made can seem unstable, most of all where that element is among its competing phases.", "r²SCAN can give a metal moments that are too large, or that the real one lacks, and can choose the wrong order."], "caution": "The crystal's structure or ground state is in some doubt; see the notes after the results.", "values": {"filled_shells": {"La 5d": {"electrons_per_atom": 2.3, "centre_eV": -2.45, "lower_mark_eV": -7.3, "upper_mark_eV": -0.5}, "La 4f": {"electrons_per_atom": 0.2, "centre_eV": -1.44, "lower_mark_eV": -4.5, "upper_mark_eV": -0.2}, "Co 3d": {"electrons_per_atom": 7.9, "centre_eV": -1.78, "lower_mark_eV": -3.3, "upper_mark_eV": -0.6}, "Sn 5s": {"electrons_per_atom": 1.4, "centre_eV": -7.58, "lower_mark_eV": -9.9, "upper_mark_eV": -3.5}, "Sn 5p": {"electrons_per_atom": 2.8, "centre_eV": -2.94, "lower_mark_eV": -6.5, "upper_mark_eV": -0.9}}, "states_at_the_fermi_level_per_eV_per_atom": 0.54, "mean_states_per_eV_per_atom_in_ranges_from_the_fermi_level": {"−1.5 to 0 eV": 1.05, "−0.3 to 0 eV": 0.52, "0 to 0.3 eV": 0.45, "0 to 1.5 eV": 0.52}, "shares_at_the_fermi_level_percent": {"Co 3d": 50, "Sn 5p": 21, "La 5d": 17, "La 4f": 3, "Sn 5s": 3, "the rest": 6}, "states_at_the_fermi_level_per_eV_per_atom_of_its_element": {"La 5d": 0.46, "La 4f": 0.093, "Co 3d": 0.89, "Sn 5s": 0.028, "Sn 5p": 0.23}}, "structure": {"cell": {"a": 10.66, "b": 12.883, "c": 6.399}, "sites": [["La", "8j", 0.2418, 0.3622, 0], ["Co", "4a", 0, 0, 0.25], ["Co", "8j", 0.1116, 0.6351, 0], ["Sn", "4b", 0.5, 0, 0.25], ["Sn", "8g", 0, 0.2427, 0.25], ["Sn", "8j", 0.16, 0.0951, 0]], "relaxed_in": "r²SCAN", "starting_structure": "a guess, made by putting other elements into a known structure and scaling its cell"}, "ground_state": {"method": "r²SCAN", "program": "our DFT code", "energy_above_hull_meV_per_atom": 79, "magnetic_order": "antiferromagnetic", "kind_of_order_is_decided_in_this_method": false}, "notes_on_the_results": {"notes": ["Within 1.5 eV of the Fermi level the density of states, per eV and atom and averaged over about 0.1 eV, is highest (1.54) at −0.80 eV. Within 1.5 eV of the Fermi level it is lowest (0.31) at +0.35 eV.", "The remaining notes are on the crystal's structure and ground state.", "The crystal's relaxation began in space group C2/c with 20 atoms in the primitive cell, and ended within 0.03 Å of the higher symmetry of space group Ibam.", "The magnetic order is undecided, since the lowest states are too close to rank with confidence.", "In its magnetic order, a distortion shifts atoms by up to 0.01 Å, which is averaged out in the structure that is given."]}, "run_times": {"this_property": ["Our DFT code, r²SCAN single point with density of states (40 atoms, 72 k-points, 385-point k-mesh for the density of states, spin-polarised): 50 min on 16 vCPUs (Intel Xeon)."]}}